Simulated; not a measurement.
{"formula": "FrDyTe4", "space_group": "P4/nbm", "property": "refractive index and optical absorption", "method": {"name": "r²SCAN+rVV10 by independent particles, moved to HSE06's gap, without excitons, local fields, phonons or spin–orbit coupling", "program": "our DFT code", "known_error": "We have no test with 4f electrons held in the core, and in our tests on 54 other crystals with direct gaps over 1.2 eV, it missed the refractive index measured below the gap by 3% on average."}, "notes": ["Local fields, which are strong in a molecule or a molecular ion, would lower the index most along its bonds, and can halve the birefringence. If p, d or f levels of Te form a band edge, spin–orbit coupling mixes them, which can brighten a weak or forbidden transition, though not one that parity forbids. The 4f electrons of Dy are held in the core, so every transition from or to them is missing, and the real crystal can absorb light below these onsets.", "The onsets share the error of HSE06's gap. In our tests on six semiconductors with 4f electrons in the core, HSE06's gap was narrower than the measured one, mostly an edge of absorption, by 0.35 eV on average and by up to 0.6.", "The remaining notes are on the crystal's structure and ground state.", "Nearly all the compounds of Fr from which the hull is built are copies of like elements' compounds, so a missing competing phase is likelier than usual.", "Dy is calculated as trivalent, with its 4f electrons held in the core, so their moment and levels are left out. Its PAW file is pslibrary's, regenerated with an added f projector that was set by agreement with VASP.", "Without spin–orbit coupling, a narrow gap in r²SCAN+rVV10 of a compound of Sb, Te, Hg or Tl can be too wide as well as too narrow.", "The ground state's values with spin–orbit coupling are our DFT code's without it, plus the changes that VASP finds in r²SCAN, since our DFT code can't add it with our PAW files that hold 4f electrons in the core."], "caution": "Some of these results are doubtful; see the notes after them.", "structure": {"origin_choice": 2, "cell": {"a": 6.851, "c": 9.563}, "sites": [["Fr", "2a", 0.25, 0.25, 0], ["Dy", "2b", 0.25, 0.25, 0.5], ["Te", "8m", 0.1054, 0.8946, 0.311]], "relaxed_in": "r²SCAN+rVV10", "starting_structure": "a guess, made by putting other elements into another crystal's structure, with its cell estimated from like compounds, by learned potentials and a fit to DFT's volumes"}, "values": {"refractive_index_at_long_wavelengths": 2.96, "electronic_permittivity": 8.78, "refractive_index_at_589_nm": 3.93, "refractive_index_at_589_nm_by_polarisation": {"across c": 4.44, "along c": 2.63}, "birefringence_at_long_wavelengths": 0.789, "birefringence_at_589_nm": 1.807, "abbe_number": null, "onset_of_direct_absorption_at_1_per_μm_eV": 1.93, "onset_above_band_gap_eV": 1.25, "onset_of_direct_absorption_at_10_per_μm_eV": 2.02, "direct_absorption_at_589_nm_per_μm": 11, "efficiency_of_an_ideal_solar_cell_0.5_μm_thick_by_direct_absorption_percent": 5.7}, "ground_state": {"method": "r²SCAN+rVV10", "program": "our DFT code", "energy_above_hull_meV_per_atom": 0, "magnetic_order_without_4f_moments": "none"}, "notes_on_the_results": {"notes": ["Every transition is moved up by 0.39 eV, which makes the least direct gap 1.34 eV, as in HSE06. The band gap in HSE06 is 0.68 eV, and without phonons nothing is absorbed between the two.", "The transition across r²SCAN+rVV10's least direct gap, at Γ, is forbidden or nearly so: its Kane energy 2|p|²/m is under 0.01 eV. The first transition at that point whose mean Kane energy is 1 eV or more lies 0.89 eV higher.", "Direct absorption that is under 1 per μm, but can still matter in a thick piece, begins at the least direct gap of 1.34 eV.", "The polarisations' onsets lie close together: their spread, from where one reaches 1 per μm to where all do, is 0.01 eV.", "Up to 8 eV, the mean ε₂, smoothed by 0.1 eV, has peaks of 12 at 3.2 eV and 8.4 at 5.4 eV.", "Light of 589 nm lies above the direct gap, so the index there is the real part of a complex one, which we haven't tested and which can change fast with the wavelength. The mean index doesn't rise from 656 nm to 486, where it is 3.72 and 3.41, so it has no Abbe number.", "Sunlight (AM1.5G) offers 61.1 mA/cm² above the band gap of 0.68 eV, of which a film 500 nm thick on a mirror, with no reflection at its front, absorbs 16.7 by direct transitions. With only the radiative loss of a perfect absorber with that gap, a film's efficiency would be 5.7%. With so indirect a gap a real film also absorbs with a phonon's help, as silicon does, and could be far more efficient.", "Spin–orbit coupling, which is left out, narrows the least direct gap by an estimated 0.06 eV, and may move the onsets by as much."]}, "run_times": {"this_property": ["Our DFT code, HSE06 single point with band energies (12 atoms, 3×3×3 k-mesh, bands at 6 k-points): 4.1 min on 32 vCPUs (Intel Xeon).", "Our DFT code, r²SCAN+rVV10 single point with independent-particle optics, 2 runs (12 atoms, 72 k-points): 1.9 min (1 k-point for the optics, 31 empty bands) and 26 min (86 empty bands, k·p interpolation between the k-points) on 4 vCPUs (Intel Xeon).", "Together these used 4.1 vCPU-hours."]}}